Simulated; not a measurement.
{"formula": "MoTeO6", "space_group": "R-3", "property": "point defect", "of": {"defect": "F on O's site"}, "method": {"name": "HSE06 supercell at one k-point, with the atoms held where r²SCAN left them after a search in PBEsol, and corrected for its size", "program": "VASP 6.6.1, with our DFT code for the band gap and the permittivities, and pydefect 0.10.1 for the correction"}, "notes": ["Charges from +1 to −1 were calculated, in a supercell of 64 atoms whose images lie 10.1 Å apart. There, at one mean-value k-point, away from Γ, VASP relaxed eleven defect structures with PBEsol, and then, with r²SCAN, the best at each charge that the defect held. A relaxation stops, often at its first step in the second functional, once it is predicted to gain under 4 meV more in the first or 8 meV in the second, and that gain is counted. One that runs out of steps may have up to 50 meV left. The size correction (after Kumagai and Oba) uses a static permittivity of 50 to 61 by axis.", "Only the nearest neighbours are listed, so longer bonds may be left out.", "In such a compound of Mo, HSE06's gap may be too wide as well as too narrow, and the levels' depths err with it.", "The remaining notes are on the crystal's structure and ground state.", "The gap in r²SCAN is typically 20 to 30% too narrow, by our tests."], "structure": {"cell": {"a": 5.05, "c": 13.12}, "sites": [["Mo", "3a", 0, 0, 0], ["Te", "3b", 0, 0, 0.5], ["O", "18f", -0.0002, 0.3927, 0.2506]], "relaxed_in": "r²SCAN", "starting_structure": "a calculated one from the Alexandria database"}, "values": {"host_band_gap_eV": 2.87, "stable_charges": [1, -1], "transition_levels": [{"charges": "+1/-1", "above_valence_band_eV": 2.62, "below_conduction_band_eV": 0.25}]}, "ground_state": {"method": "r²SCAN", "program": "our DFT code", "energy_above_hull_meV_per_atom": 56, "magnetic_order": "none"}, "notes_on_the_results": {"notes": ["VASP then ran HSE06 on two of the defect's structures and on the perfect cell, with the atoms held. Those are the states that were stable in r²SCAN or might become so, and the hybrid hasn't tested any other charge. The valence-band top is the perfect cell's highest level, moved by r²SCAN's step from its k-point to the true top, and the gap of 2.9 eV is HSE06's by our DFT code. These values leave out spin–orbit coupling, which hardly changes the ground state's gap.", "As the Fermi level rises through the gap, the defect's charge goes from +1 to −1. (+1/−1) lies 2.62 eV above the valence-band top and 0.25 eV below the conduction-band bottom. It takes more than one electron at once (negative U), and there the charge 0 lies 0.25 eV higher by a hydrogen-like estimate.", "Counting from the valence-band top, the study from r²SCAN's energies, in the same gap, has (+1/−1) at 2.71 eV.", "At a charge of +1, it has 1 Te at 1.96 Å and 1 Mo at 2.17 Å, where O had 1 Mo at 1.90 Å and 1 Te at 1.91 Å. At a charge of −1, it has 1 Mo at 2.01 Å and 1 Te at 2.21 Å, where O had 1 Mo at 1.90 Å and 1 Te at 1.91 Å, and lies 0.3 Å off the site."], "on_the_method": {"known_error": "Twenty donors' levels were 0.13 eV from measured ones on average, but the eight deeper than 0.1 eV were 0.3 off and the worst 1.2."}}, "run_times": {"this_property": ["Our DFT code, r²SCAN single point (8 atoms, 98 k-points): 6 s on 4 vCPUs (Intel Xeon).", "Our DFT code, HSE06 single point with band energies (8 atoms, 98 k-points, bands at 3 k-points): 28 s on 16 vCPUs (Intel Xeon).", "Our DFT code, r²SCAN single point with band energies (8 atoms, 6×6×6 k-mesh, bands at 4 k-points): 7 s on 4 vCPUs (Intel Xeon).", "Our DFT code, r²SCAN DFPT Γ-point phonons, permittivity and Born charges with their ground state (8 atoms, 162 k-points, further k-points of its own for the field's response): 69 s on 16 vCPUs (Intel Xeon).", "pydefect, finite-size charge corrections, 13 runs: 2 to 3 s each on 4 vCPUs, summing to 29 s.", "Its runs, timed or not, include those on the perfect crystal, and the semilocal search for the defect's structures."]}}